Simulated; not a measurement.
{"material": "amorphous B₂O₃ on InGaP₂", "family": "amorphous insulators on silicon, germanium and other cubic channels", "design": {"channel": "InGaP2", "host": "B", "guest": null, "share": 0.2, "nitrogen": 0}, "what": "one periodic stack of amorphous B₂O₃ and InGaP₂(001), with two interfaces", "formula": "Ga24In24B66O111P40", "method": "A stack is periodic, with two abrupt interfaces on InGaP₂(001), and has no native oxide, interlayer, hydrogen or fixed charge. Both of the channel's faces end in Ga and In. The insulator has just enough extra anions to take the electrons of the faces' cut bonds. The channel is an unstrained, ordered cell of eight atoms, and not a random alloy. The insulator was melted and quenched between the faces by the learned potential PET-MAD, with every mass set to 25 u, under restraints that keep the channel whole, its back bonds free of anions, the anions apart and the film unpolarised. Then r²SCAN relaxed it for up to about eight steps at one k-point, with the channel's inner planes held, and lined up the two sides by the potentials at their atoms. The insulator's edges are medians over 6 cells of the glass alone, which PET-MAD quenched and r²SCAN relaxed. They are from PBE0 with 1/ε∞ of exact exchange, in one snapshot of PET-MAD's zero-point and 300 K vibrations. The channel's edges are HSE06's at r²SCAN's lattice, with the valence edge raised as spin–orbit coupling raises r²SCAN's. The code is our DFT code, but for the channel's lattice and spin–orbit shift and the glass's ε∞, which are VASP's.", "check_against_measurements": {"summary": "This method failed its check, against internal photoemission from one group on 12 channels and photoemission from seven groups on silicon. Between channels, a change in the insulator's conduction edge over the channel's valence edge was 0.68 eV off (root mean square), where 0.5 was allowed and predicting no change gives 0.70. A change of insulator was 0.69 eV off for electrons, against 0.64, and 0.87 for holes, against 0.92. Without silica, both were about twice as far off as predicting no change. Against internal photoemission, the conduction edges of insulators other than silica lay 0.5 eV too low on silicon, on average, and 0.5 eV too high on germanium. Barriers for holes were 0.7 eV too high on average, and Al₂O₃'s and HfO₂'s on silicon 0.9 to 2.3 eV too high. Nine of the alloy channels weren't compared, SiGe among them. The channel's gap, which the barrier for electrons subtracts, is unchecked, as are the density, the permittivity and the bonds.", "properties": {}}, "caveats": ["The potential feels no long-range field, and it sets where the ions near the interface end up, and so the interface's dipole. Melting eight pairs again in r²SCAN moved their mean barriers by up to 0.7 eV, and the standard errors leave that out.", "A stack has a gap if r²SCAN gives it over 0.3 eV at its one k-point. The others are averaged in, and the mean is unsound if they are the majority.", "By our own rule, a cell is partly crystallised if its cations' strongest Bragg peak is over half a perfect crystal's. Glassy ones have 0.15 to 0.4 of it, and some lie between.", "The hybrid's gaps of these glasses can miss those of real films by about 2 eV either way. Silica's is 9.9 eV against a measured 8.9 (Afanas'ev and Stesmans, 2000)."], "this_stack": {"electron_barrier_ev": 4.044, "hole_barrier_ev": 4.598, "r2scan_gap_at_one_k_point_ev": 2.166}, "mean_of_all_stacks": {"electron_barrier_ev": 4.426, "hole_barrier_ev": 4.216, "percent_with_a_gap": 100.0}, "partly_crystallised": false, "strongest_bragg_peak_of_the_cations": 0.153, "mean_atom_of_the_channel_faces": {"bonds_to_insulator_anions": 2.312, "bonds_to_insulator_cations": 0.062, "bonds_along_the_face": 0.0, "share_with_under_four_bonds": 0.062}, "largest_force_left_ev_angstrom": 0.082, "quench_ps": 13.8, "structure_from_learned_potential": {"lattice_angstrom": [[11.355, 0.0, 0.0], [0.0, 11.355, 0.0], [0.0, 0.0, 36.995]], "sites_fractional": [["Ga", 0.9833, 0.9859, 0.3811], ["In", 0.2655, 0.2397, 0.3952], ["Ga", 0.0036, 0.5036, 0.377], ["In", 0.273, 0.7565, 0.388], ["Ga", 0.5019, 0.0071, 0.3733], ["In", 0.7296, 0.2353, 0.3786], ["Ga", 0.4896, 0.5279, 0.3977], ["In", 0.7401, 0.7532, 0.3708], ["P", 0.1256, 0.3599, 0.3497], ["P", 0.3765, 0.1344, 0.3439], ["P", 0.1204, 0.8715, 0.3483], ["P", 0.3915, 0.626, 0.3464], ["P", 0.6032, 0.3836, 0.3486], ["P", 0.884, 0.1244, 0.3442], ["P", 0.6076, 0.8788, 0.3374], ["P", 0.8843, 0.6237, 0.3398], ["Ga", 0.0044, 0.2498, 0.308], ["In", 0.246, 0.9991, 0.3076], ["Ga", 0.0055, 0.7525, 0.3069], ["In", 0.2507, 0.4972, 0.3096], ["Ga", 0.5, 0.2563, 0.3077], ["In", 0.7541, 0.0046, 0.3041], ["Ga", 0.4943, 0.7436, 0.3046], ["In", 0.7427, 0.4917, 0.3069], ["P", 0.1144, 0.125, 0.2686], ["P", 0.3856, 0.375, 0.2686], ["P", 0.1144, 0.625, 0.2686], ["P", 0.3856, 0.875, 0.2686], ["P", 0.6144, 0.125, 0.2686], ["P", 0.8856, 0.375, 0.2686], ["P", 0.6144, 0.625, 0.2686], ["P", 0.8856, 0.875, 0.2686], ["Ga", 0.0, 0.0, 0.2302], ["In", 0.25, 0.25, 0.2302], ["Ga", 0.0, 0.5, 0.2302], ["In", 0.25, 0.75, 0.2302], ["Ga", 0.5, 0.0, 0.2302], ["In", 0.75, 0.25, 0.2302], ["Ga", 0.5, 0.5, 0.2302], ["In", 0.75, 0.75, 0.2302], ["P", 0.1144, 0.375, 0.1918], ["P", 0.3856, 0.125, 0.1918], ["P", 0.1144, 0.875, 0.1918], ["P", 0.3856, 0.625, 0.1918], ["P", 0.6144, 0.375, 0.1918], ["P", 0.8856, 0.125, 0.1918], ["P", 0.6144, 0.875, 0.1918], ["P", 0.8856, 0.625, 0.1918], ["Ga", 0.0, 0.25, 0.1535], ["In", 0.25, 0.0, 0.1535], ["Ga", 0.0, 0.75, 0.1535], ["In", 0.25, 0.5, 0.1535], ["Ga", 0.5, 0.25, 0.1535], ["In", 0.75, 0.0, 0.1535], ["Ga", 0.5, 0.75, 0.1535], ["In", 0.75, 0.5, 0.1535], ["P", 0.1144, 0.125, 0.1151], ["P", 0.3856, 0.375, 0.1151], ["P", 0.1144, 0.625, 0.1151], ["P", 0.3856, 0.875, 0.1151], ["P", 0.6144, 0.125, 0.1151], ["P", 0.8856, 0.375, 0.1151], ["P", 0.6144, 0.625, 0.1151], ["P", 0.8856, 0.875, 0.1151], ["Ga", 0.0019, 0.9967, 0.0786], ["In", 0.2504, 0.2525, 0.0763], ["Ga", 0.9985, 0.4974, 0.0761], ["In", 0.2531, 0.7463, 0.0776], ["Ga", 0.5045, 0.0004, 0.077], ["In", 0.755, 0.2482, 0.0758], ["Ga", 0.496, 0.5041, 0.0773], ["In", 0.748, 0.7521, 0.0755], ["P", 0.1167, 0.379, 0.0345], ["P", 0.3828, 0.1176, 0.0412], ["P", 0.1185, 0.8756, 0.042], ["P", 0.382, 0.624, 0.0378], ["P", 0.6157, 0.3818, 0.0406], ["P", 0.8889, 0.1129, 0.0388], ["P", 0.621, 0.8854, 0.0359], ["P", 0.8772, 0.6145, 0.0375], ["Ga", 0.049, 0.1982, 0.0098], ["In", 0.2605, 0.9858, 0.0004], ["Ga", 0.0014, 0.7479, 0.0092], ["In", 0.2436, 0.5138, 0.9948], ["Ga", 0.498, 0.2461, 0.0083], ["In", 0.7658, 0.9919, 0.9927], ["Ga", 0.4798, 0.7738, 0.0024], ["In", 0.712, 0.5195, 0.9972], ["O", 0.2564, 0.2929, 0.5265], ["B", 0.0451, 0.4267, 0.6627], ["B", 0.7212, 0.8016, 0.8944], ["B", 0.3606, 0.572, 0.8603], ["O", 0.4173, 0.0298, 0.6095], ["O", 0.5079, 0.4097, 0.9276], ["O", 0.1557, 0.378, 0.6596], ["B", 0.4647, 0.7939, 0.5396], ["O", 0.6457, 0.6274, 0.7265], ["O", 0.8799, 0.317, 0.7509], ["B", 0.3942, 0.1479, 0.6044], ["B", 0.6552, 0.6831, 0.5297], ["O", 0.1058, 0.6221, 0.391], ["B", 0.1822, 0.554, 0.4997], ["O", 0.3704, 0.2269, 0.6308], ["O", 0.3964, 0.8873, 0.5288], ["O", 0.0384, 0.1151, 0.6346], ["O", 0.0759, 0.4979, 0.9018], ["B", 0.668, 0.6825, 0.9501], ["O", 0.28, 0.147, 0.4418], ["B", 0.6338, 0.4661, 0.4678], ["B", 0.3215, 0.2403, 0.5472], ["O", 0.0238, 0.4627, 0.7594], ["O", 0.3941, 0.1864, 0.569], ["O", 0.7703, 0.7059, 0.522], ["O", 0.043, 0.0782, 0.4167], ["B", 0.4955, 0.3253, 0.4322], ["O", 0.6762, 0.3123, 0.7608], ["B", 0.2684, 0.0719, 0.7587], ["O", 0.0936, 0.4723, 0.4993], ["B", 0.1264, 0.0301, 0.641], ["O", 0.8756, 0.0575, 0.5718], ["B", 0.6692, 0.4607, 0.5326], ["B", 0.1569, 0.6339, 0.6044], ["O", 0.9067, 0.102, 0.4661], ["B", 0.5649, 0.3176, 0.7734], ["O", 0.1424, 0.1134, 0.9824], ["B", 0.7773, 0.5134, 0.8099], ["B", 0.9644, 0.8762, 0.9462], ["B", 0.6468, 0.9872, 0.7031], ["O", 0.9246, 0.0007, 0.8615], ["B", 0.7142, 0.6536, 0.7568], ["O", 0.684, 0.3124, 0.9494], ["O", 0.4252, 0.5195, 0.8346], ["B", 0.1743, 0.5683, 0.8977], ["O", 0.003, 0.4594, 0.696], ["B", 0.8711, 0.7646, 0.5289], ["O", 0.7066, 0.5608, 0.4622], ["O", 0.9355, 0.8047, 0.8383], ["O", 0.6729, 0.4028, 0.8913], ["O", 0.4286, 0.7263, 0.5679], ["B", 0.8903, 0.3511, 0.4323], ["O", 0.4052, 0.3613, 0.4098], ["O", 0.9819, 0.0945, 0.768], ["O", 0.6744, 0.0564, 0.6741], ["O", 0.7179, 0.8957, 0.7133], ["O", 0.7304, 0.3892, 0.5549], ["O", 0.8769, 0.4531, 0.8893], ["B", 0.6896, 0.1959, 0.9618], ["O", 0.9741, 0.4409, 0.6337], ["B", 0.7795, 0.0814, 0.6584], ["O", 0.5334, 0.4441, 0.7085], ["B", 0.9072, 0.943, 0.5713], ["O", 0.8689, 0.875, 0.5433], ["O", 0.1096, 0.6628, 0.9779], ["O", 0.974, 0.8935, 0.5989], ["O", 0.1023, 0.5352, 0.5921], ["O", 0.7817, 0.125, 0.9552], ["O", 0.2173, 0.0057, 0.6197], ["O", 0.3142, 0.283, 0.6908], ["O", 0.5146, 0.013, 0.4496], ["B", 0.7145, 0.6292, 0.4323], ["B", 0.6222, 0.3736, 0.9232], ["B", 0.7655, 0.4586, 0.8754], ["B", 0.3728, 0.2442, 0.786], ["O", 0.4142, 0.6765, 0.8746], ["O", 0.2797, 0.5395, 0.4775], ["O", 0.3279, 0.4935, 0.9466], ["O", 0.2054, 0.6949, 0.4408], ["O", 0.8152, 0.7222, 0.8868], ["B", 0.1224, 0.7159, 0.9444], ["B", 0.433, 0.9348, 0.4392], ["B", 0.0848, 0.7203, 0.532], ["O", 0.7198, 0.5747, 0.7837], ["O", 0.9511, 0.3738, 0.4632], ["B", 0.7782, 0.2539, 0.7551], ["O", 0.3444, 0.0415, 0.7322], ["O", 0.5717, 0.7683, 0.524], ["O", 0.2545, 0.5378, 0.8716], ["O", 0.2755, 0.6415, 0.6008], ["O", 0.8659, 0.2601, 0.5828], ["B", 0.2288, 0.0974, 0.471], ["B", 0.966, 0.9211, 0.8366], ["O", 0.4037, 0.341, 0.9813], ["O", 0.8913, 0.4089, 0.4006], ["O", 0.771, 0.7565, 0.7592], ["O", 0.8061, 0.7093, 0.4298], ["O", 0.5637, 0.4304, 0.4392], ["B", 0.2196, 0.3547, 0.6904], ["O", 0.0843, 0.9808, 0.6733], ["O", 0.6341, 0.4111, 0.4998], ["B", 0.4436, 0.0606, 0.7127], ["B", 0.8445, 0.1484, 0.594], ["B", 0.3456, 0.7373, 0.5942], ["B", 0.3747, 0.2118, 0.6678], ["B", 0.5171, 0.7206, 0.87], ["O", 0.1704, 0.0066, 0.7636], ["O", 0.7804, 0.1286, 0.6248], ["B", 0.0704, 0.4405, 0.7262], ["O", 0.013, 0.7643, 0.4318], ["O", 0.7481, 0.9214, 0.8872], ["O", 0.4108, 0.9059, 0.4031], ["B", 0.3265, 0.954, 0.615], ["O", 0.6287, 0.571, 0.5408], ["O", 0.8095, 0.2553, 0.4327], ["O", 0.9189, 0.4581, 0.5727], ["O", 0.1884, 0.6683, 0.9176], ["B", 0.9041, 0.7191, 0.8623], ["O", 0.5901, 0.6732, 0.9798], ["B", 0.8046, 0.148, 0.4538], ["B", 0.9725, 0.5237, 0.884], ["O", 0.3921, 0.6207, 0.4277], ["O", 0.3693, 0.8765, 0.465], ["O", 0.4799, 0.2332, 0.7684], ["B", 0.0202, 0.0931, 0.4528], ["B", 0.3556, 0.9367, 0.4975], ["O", 0.0263, 0.5579, 0.4448], ["O", 0.7003, 0.0977, 0.4577], ["O", 0.3371, 0.8359, 0.6152], ["B", 0.9023, 0.7842, 0.4223], ["O", 0.7363, 0.5182, 0.8442], ["O", 0.9105, 0.8532, 0.9792], ["B", 0.9994, 0.4767, 0.5994], ["B", 0.0667, 0.0188, 0.7817], ["B", 0.4146, 0.4128, 0.9518], ["O", 0.3538, 0.3356, 0.8101], ["O", 0.6671, 0.7804, 0.9293], ["O", 0.6029, 0.1527, 0.9841], ["O", 0.6155, 0.0953, 0.3982], ["O", 0.6142, 0.769, 0.8664], ["B", 0.8602, 0.9603, 0.8905], ["O", 0.9732, 0.7072, 0.519], ["O", 0.8696, 0.8773, 0.4002], ["O", 0.367, 0.8575, 0.9798], ["B", 0.2965, 0.6152, 0.4495], ["O", 0.442, 0.1244, 0.6814], ["O", 0.1094, 0.801, 0.5586], ["O", 0.7423, 0.5882, 0.9474], ["B", 0.8708, 0.0585, 0.7602], ["O", 0.5428, 0.9987, 0.7212], ["O", 0.2949, 0.0397, 0.4979], ["O", 0.109, 0.0953, 0.4773], ["O", 0.0472, 0.9528, 0.8114], ["O", 0.5327, 0.2229, 0.4437], ["B", 0.7751, 0.8662, 0.7441], ["O", 0.5401, 0.4134, 0.7949], ["O", 0.847, 0.941, 0.7623], ["O", 0.1827, 0.3983, 0.7232], ["B", 0.0558, 0.8079, 0.5922], ["B", 0.0844, 0.6567, 0.4281], ["O", 0.1771, 0.6551, 0.5195], ["O", 0.7795, 0.134, 0.753], ["B", 0.0249, 0.4696, 0.4693], ["B", 0.5896, 0.1072, 0.4381], ["O", 0.9164, 0.9545, 0.9236], ["O", 0.8717, 0.4442, 0.8022], ["O", 0.2855, 0.1655, 0.7818], ["B", 0.4367, 0.4214, 0.8134], ["O", 0.0684, 0.8214, 0.9371], ["B", 0.9904, 0.0552, 0.6644], ["O", 0.8814, 0.0604, 0.6781], ["O", 0.0878, 0.727, 0.6175], ["B", 0.5891, 0.5308, 0.7179], ["B", 0.9227, 0.4098, 0.7704], ["O", 0.9746, 0.6207, 0.862], ["B", 0.8373, 0.3687, 0.5707], ["O", 0.6371, 0.6264, 0.4038]]}, "structure_after_r2scan": {"lattice_angstrom": [[11.355, 0.0, 0.0], [0.0, 11.355, 0.0], [0.0, 0.0, 36.995]], "sites_fractional": [["Ga", 0.9761, 0.9808, 0.3826], ["In", 0.2703, 0.2485, 0.3931], ["Ga", 0.0034, 0.503, 0.3777], ["In", 0.2668, 0.7716, 0.3818], ["Ga", 0.5027, 0.0078, 0.3739], ["In", 0.7261, 0.2369, 0.3784], ["Ga", 0.4831, 0.5363, 0.4024], ["In", 0.7394, 0.7467, 0.3722], ["P", 0.1243, 0.3609, 0.3497], ["P", 0.3803, 0.1367, 0.3436], ["P", 0.114, 0.8808, 0.3458], ["P", 0.3939, 0.6278, 0.3488], ["P", 0.5993, 0.3831, 0.3482], ["P", 0.8827, 0.1241, 0.3457], ["P", 0.6097, 0.8771, 0.3389], ["P", 0.8812, 0.6209, 0.3396], ["Ga", 0.0033, 0.2487, 0.308], ["In", 0.2489, 0.0039, 0.3069], ["Ga", 0.0024, 0.7509, 0.3067], ["In", 0.2519, 0.4987, 0.3103], ["Ga", 0.5029, 0.2567, 0.307], ["In", 0.7541, 0.0042, 0.3048], ["Ga", 0.4966, 0.744, 0.3052], ["In", 0.7401, 0.4891, 0.3069], ["P", 0.1144, 0.125, 0.2686], ["P", 0.3856, 0.375, 0.2686], ["P", 0.1144, 0.625, 0.2686], ["P", 0.3856, 0.875, 0.2686], ["P", 0.6144, 0.125, 0.2686], ["P", 0.8856, 0.375, 0.2686], ["P", 0.6144, 0.625, 0.2686], ["P", 0.8856, 0.875, 0.2686], ["Ga", 0.0, 0.0, 0.2302], ["In", 0.25, 0.25, 0.2302], ["Ga", 0.0, 0.5, 0.2302], ["In", 0.25, 0.75, 0.2302], ["Ga", 0.5, 0.0, 0.2302], ["In", 0.75, 0.25, 0.2302], ["Ga", 0.5, 0.5, 0.2302], ["In", 0.75, 0.75, 0.2302], ["P", 0.1144, 0.375, 0.1918], ["P", 0.3856, 0.125, 0.1918], ["P", 0.1144, 0.875, 0.1918], ["P", 0.3856, 0.625, 0.1918], ["P", 0.6144, 0.375, 0.1918], ["P", 0.8856, 0.125, 0.1918], ["P", 0.6144, 0.875, 0.1918], ["P", 0.8856, 0.625, 0.1918], ["Ga", 0.0, 0.25, 0.1535], ["In", 0.25, 0.0, 0.1535], ["Ga", 0.0, 0.75, 0.1535], ["In", 0.25, 0.5, 0.1535], ["Ga", 0.5, 0.25, 0.1535], ["In", 0.75, 0.0, 0.1535], ["Ga", 0.5, 0.75, 0.1535], ["In", 0.75, 0.5, 0.1535], ["P", 0.1144, 0.125, 0.1151], ["P", 0.3856, 0.375, 0.1151], ["P", 0.1144, 0.625, 0.1151], ["P", 0.3856, 0.875, 0.1151], ["P", 0.6144, 0.125, 0.1151], ["P", 0.8856, 0.375, 0.1151], ["P", 0.6144, 0.625, 0.1151], ["P", 0.8856, 0.875, 0.1151], ["Ga", 0.0012, 0.9972, 0.0782], ["In", 0.2486, 0.2539, 0.0764], ["Ga", 0.9982, 0.4969, 0.077], ["In", 0.2521, 0.7474, 0.0775], ["Ga", 0.504, 0.0002, 0.077], ["In", 0.7542, 0.2489, 0.0757], ["Ga", 0.4966, 0.503, 0.0766], ["In", 0.7456, 0.755, 0.076], ["P", 0.1127, 0.3796, 0.0351], ["P", 0.3826, 0.119, 0.0417], ["P", 0.12, 0.878, 0.041], ["P", 0.3804, 0.6244, 0.0373], ["P", 0.617, 0.3819, 0.039], ["P", 0.8878, 0.1138, 0.038], ["P", 0.6188, 0.8857, 0.0353], ["P", 0.878, 0.617, 0.0395], ["Ga", 0.0496, 0.1991, 0.0094], ["In", 0.2636, 0.989, 0.9994], ["Ga", 0.0005, 0.7488, 0.0099], ["In", 0.2386, 0.5148, 0.9955], ["Ga", 0.4931, 0.2494, 0.0077], ["In", 0.7626, 0.9948, 0.9925], ["Ga", 0.4775, 0.7729, 0.0015], ["In", 0.7166, 0.5306, 0.9991], ["O", 0.3359, 0.307, 0.5096], ["B", 0.0263, 0.3897, 0.6627], ["B", 0.6786, 0.7656, 0.8853], ["B", 0.3264, 0.5373, 0.861], ["O", 0.3564, 0.0206, 0.596], ["O", 0.4719, 0.3782, 0.9253], ["O", 0.1404, 0.3545, 0.6563], ["B", 0.4152, 0.8059, 0.5445], ["O", 0.5872, 0.6219, 0.7385], ["O", 0.83, 0.2798, 0.7441], ["B", 0.3849, 0.1376, 0.5943], ["B", 0.6052, 0.6901, 0.5353], ["O", 0.1004, 0.6403, 0.3825], ["B", 0.145, 0.6077, 0.4987], ["O", 0.3885, 0.2101, 0.623], ["O", 0.3463, 0.8883, 0.5283], ["O", 0.9922, 0.1176, 0.6513], ["O", 0.037, 0.4573, 0.8976], ["B", 0.6545, 0.6697, 0.947], ["O", 0.2725, 0.1452, 0.4377], ["B", 0.6257, 0.4658, 0.4708], ["B", 0.3719, 0.2454, 0.5343], ["O", 0.0125, 0.3681, 0.7598], ["O", 0.4142, 0.1821, 0.5606], ["O", 0.7216, 0.7105, 0.5279], ["O", 0.0326, 0.0628, 0.4203], ["B", 0.4923, 0.3272, 0.4327], ["O", 0.6234, 0.2898, 0.7503], ["B", 0.2121, 0.0662, 0.7547], ["O", 0.0571, 0.5241, 0.496], ["B", 0.0874, 0.0383, 0.6496], ["O", 0.7985, 0.0688, 0.5817], ["B", 0.6233, 0.4684, 0.5376], ["B", 0.0909, 0.6391, 0.6021], ["O", 0.8968, 0.1133, 0.4679], ["B", 0.5176, 0.2992, 0.7673], ["O", 0.1453, 0.1169, 0.9822], ["B", 0.7668, 0.4639, 0.8032], ["B", 0.9164, 0.8394, 0.9445], ["B", 0.5872, 0.9655, 0.7155], ["O", 0.9, 0.9635, 0.8653], ["B", 0.685, 0.6256, 0.7613], ["O", 0.6656, 0.293, 0.9361], ["O", 0.397, 0.4924, 0.835], ["B", 0.1347, 0.5289, 0.8949], ["O", 0.9867, 0.4015, 0.6975], ["B", 0.8112, 0.7872, 0.5319], ["O", 0.7005, 0.5588, 0.4656], ["O", 0.9152, 0.775, 0.8373], ["O", 0.6245, 0.4197, 0.887], ["O", 0.3754, 0.754, 0.5755], ["B", 0.8791, 0.3568, 0.4314], ["O", 0.403, 0.3722, 0.4111], ["O", 0.927, 0.0766, 0.7749], ["O", 0.6327, 0.0336, 0.6885], ["O", 0.6476, 0.875, 0.7312], ["O", 0.668, 0.3998, 0.5643], ["O", 0.8352, 0.4241, 0.885], ["B", 0.672, 0.189, 0.9559], ["O", 0.9485, 0.4128, 0.636], ["B", 0.7356, 0.0523, 0.6708], ["O", 0.4434, 0.4638, 0.7199], ["B", 0.8373, 0.9567, 0.5784], ["O", 0.7972, 0.8904, 0.5503], ["O", 0.0951, 0.6603, 0.9764], ["O", 0.9131, 0.9083, 0.6038], ["O", 0.0486, 0.5314, 0.5936], ["O", 0.7683, 0.1199, 0.9529], ["O", 0.1851, 0.051, 0.6297], ["O", 0.3156, 0.2694, 0.6802], ["O", 0.5087, 0.0106, 0.4495], ["B", 0.7144, 0.624, 0.4352], ["B", 0.5882, 0.3615, 0.9174], ["B", 0.7276, 0.4428, 0.8696], ["B", 0.3248, 0.2327, 0.7816], ["O", 0.3748, 0.6415, 0.8769], ["O", 0.2554, 0.5863, 0.4851], ["O", 0.3018, 0.4792, 0.9452], ["O", 0.2185, 0.6883, 0.4316], ["O", 0.7687, 0.683, 0.8765], ["B", 0.0783, 0.6848, 0.9402], ["B", 0.4215, 0.9387, 0.4387], ["B", 0.0274, 0.7657, 0.5299], ["O", 0.7331, 0.5241, 0.7728], ["O", 0.94, 0.3894, 0.4618], ["B", 0.7249, 0.2282, 0.7529], ["O", 0.2751, 0.0486, 0.7238], ["O", 0.5254, 0.779, 0.532], ["O", 0.2205, 0.4975, 0.8703], ["O", 0.2078, 0.659, 0.5969], ["O", 0.7804, 0.2666, 0.5989], ["B", 0.2174, 0.1136, 0.4683], ["B", 0.9407, 0.8917, 0.8383], ["O", 0.3891, 0.3488, 0.9852], ["O", 0.8814, 0.4064, 0.3985], ["O", 0.7326, 0.7303, 0.7699], ["O", 0.8146, 0.6918, 0.4323], ["O", 0.5706, 0.4225, 0.4403], ["B", 0.2113, 0.3232, 0.685], ["O", 0.0461, 0.9486, 0.6722], ["O", 0.6137, 0.4177, 0.5037], ["B", 0.3838, 0.042, 0.7087], ["B", 0.7739, 0.1513, 0.6075], ["B", 0.274, 0.7593, 0.5949], ["B", 0.3661, 0.1867, 0.659], ["B", 0.4748, 0.6865, 0.8685], ["O", 0.1146, 0.0008, 0.7606], ["O", 0.7327, 0.1201, 0.6408], ["B", 0.0574, 0.3697, 0.7258], ["O", 0.0182, 0.7469, 0.4336], ["O", 0.7094, 0.8842, 0.8767], ["O", 0.4033, 0.9095, 0.4024], ["B", 0.2628, 0.9733, 0.6135], ["O", 0.575, 0.577, 0.5437], ["O", 0.7982, 0.2619, 0.4339], ["O", 0.8647, 0.4464, 0.5786], ["O", 0.143, 0.6297, 0.9144], ["B", 0.8708, 0.685, 0.8577], ["O", 0.5866, 0.6692, 0.9791], ["B", 0.7936, 0.1562, 0.4556], ["B", 0.9351, 0.4884, 0.8802], ["O", 0.4102, 0.6085, 0.4412], ["O", 0.3518, 0.884, 0.4638], ["O", 0.4263, 0.2229, 0.7612], ["B", 0.0096, 0.1042, 0.454], ["B", 0.3267, 0.9417, 0.4958], ["O", 0.0558, 0.533, 0.4323], ["O", 0.6897, 0.1048, 0.4599], ["O", 0.2383, 0.8565, 0.6142], ["B", 0.9071, 0.7688, 0.4238], ["O", 0.7126, 0.4844, 0.8349], ["O", 0.9005, 0.8463, 0.9813], ["B", 0.9544, 0.4624, 0.6026], ["B", 0.021, 0.0038, 0.7839], ["B", 0.3888, 0.3997, 0.9515], ["O", 0.313, 0.3217, 0.8067], ["O", 0.629, 0.7483, 0.9208], ["O", 0.5862, 0.1552, 0.9799], ["O", 0.6165, 0.0938, 0.3991], ["O", 0.5674, 0.7361, 0.8593], ["B", 0.8156, 0.9204, 0.8885], ["O", 0.9167, 0.7527, 0.5163], ["O", 0.8725, 0.8611, 0.4016], ["O", 0.3681, 0.8596, 0.9787], ["B", 0.3001, 0.6258, 0.453], ["O", 0.4011, 0.0828, 0.6739], ["O", 0.0459, 0.8335, 0.5601], ["O", 0.7424, 0.5877, 0.9474], ["B", 0.8143, 0.0388, 0.7711], ["O", 0.4721, 0.9807, 0.7256], ["O", 0.2735, 0.0486, 0.4955], ["O", 0.0999, 0.1364, 0.476], ["O", 0.0195, 0.9337, 0.8132], ["O", 0.5164, 0.2182, 0.4412], ["B", 0.7204, 0.8445, 0.7585], ["O", 0.5071, 0.3856, 0.7933], ["O", 0.7925, 0.9217, 0.7759], ["O", 0.1725, 0.3384, 0.72], ["B", 0.9913, 0.8224, 0.5932], ["B", 0.096, 0.654, 0.4206], ["O", 0.1242, 0.7123, 0.5155], ["O", 0.7217, 0.1122, 0.7633], ["B", 0.0178, 0.4825, 0.464], ["B", 0.5824, 0.1073, 0.4384], ["O", 0.8425, 0.907, 0.9249], ["O", 0.8516, 0.3798, 0.7999], ["O", 0.2379, 0.1519, 0.7795], ["B", 0.4034, 0.3987, 0.8118], ["O", 0.9994, 0.7689, 0.9285], ["B", 0.9472, 0.0219, 0.6713], ["O", 0.8385, 0.0045, 0.6845], ["O", 0.0122, 0.7255, 0.6135], ["B", 0.5153, 0.5376, 0.7291], ["B", 0.8978, 0.3435, 0.7674], ["O", 0.9417, 0.5868, 0.8587], ["B", 0.7712, 0.3691, 0.5806], ["O", 0.6367, 0.6268, 0.4067]]}, "definitions": "The barrier for holes is the channel's valence edge less the insulator's, and that for electrons is the insulator's conduction edge less the channel's. By our own rule, the glass's valence edge passes over one filled level for every 20 anions, which in oxides usually puts it 0.2 to 0.7 eV under the highest, and with nitrogen can put it further. Its conduction edge passes over up to as many empty levels that are spread over fewer than ten atoms.", "run_times": ["r²SCAN and HSE06 on the channel's crystal in our DFT code (8 atoms): 85 s on 16 vCPUs (Intel Xeon).", "melt, quench and vibrations of the glass with PET-MAD, 6 runs (130 atoms): 1,594 to 1,760 s each on 4 vCPUs (Intel Xeon).", "r²SCAN relaxation of the glass in our DFT code, 6 runs (130 atoms): 505 to 1,236 s each on 16 vCPUs (AMD EPYC, Intel Xeon).", "levels of the glass in our DFT code, once with HSE06 and twice with dielectric-dependent PBE0, 6 runs (130 atoms): 222 to 370 s each on 16 vCPUs (AMD EPYC, Intel Xeon).", "melt and quench of the insulator on the channel with PET-MAD, 10 runs (265 atoms): 843 to 1,855 s each on 16 vCPUs (AMD EPYC, Intel Xeon).", "r²SCAN relaxation of the stack in our DFT code, 10 runs (265 atoms): 224 to 879 s each on 16 vCPUs (AMD EPYC, Intel Xeon)."]}